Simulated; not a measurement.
{"formula": "TaCuAu4", "space_group": "P4/mmm", "property": "plasma frequency and Fermi velocity", "method": {"name": "r²SCAN", "program": "The DFT code and BoltzTraP2 26.3.1", "known_error": "In our tests on 28 metals, its plasma frequencies missed the measured ones by 13% in the median and were mostly too high, most of all in the magnets Fe and FeSn, at 1.7 and 2.6 times the measured."}, "notes": ["BoltzTraP2 interpolated the bands from 507 irreducible k-points. The sums over the Fermi surface are at 300 K, without spin–orbit coupling. The plasma frequency is Drude's, unscreened. All electrons are taken to have one mean free path λ, which isn't calculated. Correlations that make electrons heavier are left out."], "structure": {"cell": {"a": 2.926, "c": 11.553}, "sites": [["Ta", "1a", 0, 0, 0], ["Cu", "1d", 0.5, 0.5, 0.5], ["Au", "2g", 0, 0, 0.3542], ["Au", "2h", 0.5, 0.5, 0.1703]], "relaxed_in": "r²SCAN", "starting_structure": "a calculated one from the Alexandria database"}, "values": {"plasma_frequency_eV": 6.05, "rms_fermi_velocity_1e5_m_per_s": 7.26, "resistivity_times_mean_free_path_1e-16_ohm_m2": 10.4, "lowest_plasma_frequency_eV": 4.62, "highest_plasma_frequency_eV": 6.65, "resistivity_times_mean_free_path_along_best_axis_1e-16_ohm_m2": 8.69, "resistivity_times_mean_free_path_along_worst_axis_1e-16_ohm_m2": 17.2}, "ground_state": {"method": "r²SCAN", "program": "dft", "energy_above_hull_meV_per_atom": 2, "magnetic_order": "none"}, "notes_on_the_results": {"notes": ["The plasma frequency is 6.65 eV in the ab plane and 4.62 along c, with a root mean square of 6.05. On their own k-mesh, these sums have 0.44 states per eV and atom at the Fermi level.", "The resistivity times λ is 8.69 × 10⁻¹⁶ Ω m² in the ab plane and 17.2 along c, with a harmonic mean of 10.4."]}, "run_times": {"this_property": ["r²SCAN single point with band energies, 4 runs (6 atoms, 484 k-points): from 15 s (bands at 84 k-points) to 34 s (bands at 320 k-points) on 4 vCPUs (AMD EPYC), summing to 1.7 min.", "r²SCAN single point with band energies (6 atoms, 484 k-points, bands at 507 k-points): 9 s on 16 vCPUs (AMD EPYC).", "BoltzTraP2, band interpolation and Boltzmann transport, 3 runs (6 atoms, 7 bands): from 13 s (198 irreducible k-points) to 16 s (507 irreducible k-points) on 4 vCPUs (AMD EPYC), summing to 44 s.", "Together these used 12 vCPU-minutes."]}}